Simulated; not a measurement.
{"material": "amorphous SiO₂/largely crystalline HfO₂ with an oxide layer of 75% Eu and 25% La", "family": "dipole layers between amorphous silica and largely crystalline hafnia", "design": {"dopant": "Eu", "codopant": "La", "share": 25}, "added_cations_1e14_per_cm2": {"Eu": 5.44, "La": 1.81}, "method": "Learned potentials made this structure. NEP89 quenched the two films, and PET-MAD relaxed them, and then, with every mass set to 25 u, melted the middle of the stack at 5000 K, held it at 3200 K for 4.5 ps, cooled it to 1400 K in 9 ps and then to 100 K, and relaxed it. r²SCAN in VASP at 420 eV (PAW, Γ point, dipole correction) then relaxed it for up to 12 steps, towards 0.12 eV/Å. Atoms tagged 0 stayed where the potentials put them, and those tagged 2 moved as one body. A threshold shift is the vacuum step of a blank, which is the same stack with a layer of HfO₂, less this stack's. The learned potential is poor for open 4f shells, so it melted Y in place of Eu, and only the DFT relaxation tells the two apart. There Eu is trivalent, with its 4f electrons held in the core, so their levels are left out of the gap. Our DFT code has no PAW file of Eu, Gd or Yb with 4f in the core, so VASP calculated these cells. The undoped ones are our DFT code's.", "check_against_measurements": "This method missed its check: for six elements, differences between mean shifts were 0.32 V off, where 0.25 was allowed and predicting no change gives 0.44. That supports a large change's direction, and not its size. The other quantities are unchecked. No measured shift was compared for Eu.", "limits": "There is no silicon channel, gate metal or fixed charge, and the layer was put at the interface by hand. The potentials have no explicit long-range electrostatics. PET-MAD's energies favour large dipoles more than r²SCAN's do, so it probably exaggerates differences between layers. The slab's free faces can set its gap. The melt's height is fixed by an assumed volume for each oxide, which the added thickness mostly repeats.", "note": "This is one small glass. Its step scatters from glass to glass by 0.6 to 1.2 V, depending on the layer, so only the mean of many is a prediction. A state's shares are of its weight inside VASP's PAW spheres, and another division would give other shares.", "zero_of_the_shifts": "The blank only adds HfO₂ to HfO₂, which should shift nothing, yet its vacuum step lies 0.26 ± 0.05 V from that of the stack with no layer, for an unknown cause. So the zero of these shifts is unsure by about that much, and those from the blank were mostly more negative than the measured ones.", "threshold_shift_of_all_cells_V": {"mean": -0.453, "standard_error": 0.068, "cells": 128, "mean_from_the_stack_with_no_layer": -0.188}, "r2SCAN": {"vacuum_step_hafnia_less_silica_eV": -0.859, "slab_gap_eV": 4.117, "highest_filled_state_shares": {"O": 0.88, "Si": 0.0, "Hf": 0.04, "Eu": 0.08, "La": 0.0}, "lowest_empty_state_shares": {"O": 0.18, "Si": 0.0, "Hf": 0.54, "Eu": 0.23, "La": 0.05}, "threshold_shift_V": 0.405, "largest_force_left_eV_per_angstrom": 0.212, "dopants": {"Eu": {"effective_coordination_number": 5.48, "oxygen_bond_angstrom": 2.325, "share_of_its_oxygens_on_Si": 0.23, "share_of_its_oxygens_on_Hf": 0.73}, "La": {"effective_coordination_number": 5.17, "oxygen_bond_angstrom": 2.422, "share_of_its_oxygens_on_Si": 0.56, "share_of_its_oxygens_on_Hf": 0.56}}, "Si_O_Si_bridges": 43, "oxygens_on_one_Si": 10, "O_O_bonds": 0}, "structure_from_the_learned_potentials": {"cell_angstrom": [10.5, 10.5, 30.0], "elements": "O O Si Si Si O O O Si O O Si O O Si O Si O Si Si O O O O O Si O Si O O O O Si O Si Si O O Si O O O O Si O O O O O O Si O O Si O O O O O O Si O Si O Si Si O O O Si Si O O O O O O O Hf O O Hf O Hf O Hf Hf O Hf O Hf Hf O O Hf O O O Hf O O O O O O Hf O O Hf O O Hf O O Hf O Hf O Hf O Hf Hf Hf O Hf O Hf O O O Hf O O O O O O O O O Hf O O Hf O O O Eu Eu Eu O O La O Eu O O Eu O O O O La Eu", "tags": "11100011100110011011101000011110000000100010011110101111001111101011100022111121112122111221121122212221122111211111211112212211121212112211111211111111111111111111", "positions_angstrom": [[1.796, 7.554, 11.846], [9.319, 0.355, 11.074], [9.194, 7.081, 12.627], [5.177, 0.056, 7.117], [10.236, 8.836, 7.502], [8.065, 0.122, 8.816], [3.461, 5.115, 9.689], [1.573, 10.001, 10.814], [5.782, 10.021, 13.031], [1.141, 4.42, 7.896], [4.697, 5.555, 5.936], [1.227, 6.088, 11.452], [7.227, 0.067, 13.615], [2.021, 5.082, 5.531], [1.091, 3.98, 6.33], [8.987, 7.19, 14.211], [4.846, 7.202, 13.842], [6.965, 6.523, 7.079], [8.864, 9.803, 9.922], [5.115, 5.259, 9.752], [9.935, 8.462, 12.073], [5.476, 10.496, 8.68], [8.236, 6.618, 9.502], [4.266, 1.364, 6.717], [8.49, 2.088, 7.087], [3.159, 6.142, 6.062], [2.283, 10.496, 5.746], [5.125, 0.685, 10.133], [0.419, 3.479, 16.129], [10.274, 5.864, 12.253], [6.073, 4.401, 10.763], [9.384, 10.019, 6.706], [2.674, 8.983, 6.26], [4.204, 9.258, 6.837], [2.622, 1.268, 6.73], [8.585, 3.684, 6.743], [8.774, 4.814, 7.923], [2.877, 6.382, 7.649], [1.978, 0.88, 9.95], [6.706, 0.15, 6.51], [2.934, 7.616, 5.378], [1.292, 8.655, 7.091], [0.768, 1.936, 10.395], [8.154, 0.487, 7.238], [1.854, 2.555, 6.151], [7.682, 8.825, 10.484], [1.06, 6.048, 9.842], [5.765, 8.357, 13.178], [6.074, 1.98, 10.06], [9.471, 7.399, 7.31], [3.142, 4.963, 13.258], [7.084, 4.106, 6.152], [8.544, 2.87, 10.583], [9.78, 1.93, 11.19], [4.562, 0.089, 13.918], [5.689, 6.799, 10.119], [10.009, 3.853, 5.897], [5.543, 4.683, 8.3], [1.203, 9.655, 13.497], [7.753, 6.746, 11.979], [7.204, 7.272, 10.538], [6.806, 2.657, 12.521], [1.053, 9.011, 12.021], [2.164, 1.002, 8.289], [6.915, 3.006, 10.968], [2.068, 5.464, 8.712], [9.947, 2.352, 12.757], [3.545, 1.119, 10.356], [4.163, 6.154, 12.785], [8.352, 6.4, 7.942], [6.032, 5.204, 6.826], [10.206, 9.215, 9.083], [9.347, 3.336, 22.978], [1.841, 10.196, 22.359], [9.885, 1.746, 21.048], [10.249, 5.166, 21.054], [5.577, 6.267, 14.954], [5.275, 4.07, 19.802], [3.283, 8.596, 22.807], [2.766, 8.389, 17.145], [7.4, 6.903, 22.126], [8.13, 9.014, 18.816], [9.925, 8.68, 24.622], [5.923, 3.791, 21.71], [1.872, 1.601, 24.284], [3.052, 1.56, 22.621], [6.035, 1.302, 17.419], [5.023, 5.775, 21.778], [7.563, 2.144, 14.242], [4.101, 3.378, 22.773], [8.658, 1.417, 22.773], [0.43, 10.499, 20.612], [10.445, 8.442, 20.063], [6.782, 4.752, 23.518], [5.909, 10.431, 21.663], [9.746, 0.022, 18.878], [9.738, 7.03, 22.736], [7.184, 7.743, 24.549], [5.909, 6.616, 23.597], [1.997, 10.248, 19.17], [9.852, 10.171, 22.482], [1.476, 3.552, 22.484], [1.952, 8.648, 24.437], [6.794, 1.91, 21.934], [6.891, 10.06, 17.783], [0.598, 6.922, 24.197], [1.695, 6.812, 22.499], [1.897, 1.656, 20.826], [6.005, 7.363, 20.561], [2.494, 5.138, 20.788], [1.864, 5.027, 24.507], [3.272, 1.54, 19.144], [3.577, 7.934, 14.621], [4.425, 2.612, 17.748], [0.9, 6.778, 20.654], [7.597, 2.27, 18.122], [8.691, 5.24, 22.738], [8.861, 1.218, 15.47], [0.67, 3.383, 20.527], [6.436, 4.775, 17.012], [3.642, 4.974, 19.11], [2.995, 5.172, 22.798], [0.483, 3.384, 24.178], [7.567, 9.262, 20.872], [8.354, 8.539, 23.144], [9.867, 1.419, 24.466], [3.609, 8.833, 19.005], [1.374, 6.284, 18.793], [9.036, 5.482, 17.394], [7.351, 10.333, 23.142], [2.619, 6.696, 15.969], [9.888, 5.21, 24.518], [2.148, 3.357, 18.968], [5.368, 8.388, 22.36], [4.436, 6.871, 19.157], [2.781, 8.231, 20.82], [3.913, 6.763, 23.859], [4.279, 0.02, 23.045], [4.464, 1.29, 20.721], [2.061, 5.49, 14.394], [0.37, 4.927, 17.505], [5.267, 9.236, 20.007], [10.022, 3.515, 18.815], [0.659, 10.269, 24.072], [2.05, 4.793, 12.018], [4.216, 0.125, 17.953], [7.673, 4.459, 21.039], [0.567, 8.688, 17.754], [7.646, 4.415, 18.782], [7.72, 5.914, 15.697], [0.727, 6.712, 16.332], [7.363, 7.135, 19.144], [2.837, 10.155, 15.198], [9.039, 8.49, 17.045], [0.016, 4.04, 14.033], [0.658, 10.35, 16.289], [5.532, 10.305, 11.434], [4.811, 3.968, 15.895], [8.397, 4.058, 14.592], [3.273, 5.172, 17.059], [3.845, 3.7, 13.901], [6.07, 2.082, 15.568], [9.43, 9.603, 14.788], [9.74, 1.698, 17.359]]}, "structure_after_r2SCAN": {"cell_angstrom": [10.5, 10.5, 30.0], "elements": "O O Si Si Si O O O Si O O Si O O Si O Si O Si Si O O O O O Si O Si O O O O Si O Si Si O O Si O O O O Si O O O O O O Si O O Si O O O O O O Si O Si O Si Si O O O Si Si O O O O O O O Hf O O Hf O Hf O Hf Hf O Hf O Hf Hf O O Hf O O O Hf O O O O O O Hf O O Hf O O Hf O O Hf O Hf O Hf O Hf Hf Hf O Hf O Hf O O O Hf O O O O O O O O O Hf O O Hf O O O Eu Eu Eu O O La O Eu O O Eu O O O O La Eu", "tags": "11100011100110011011101000011110000000100010011110101111001111101011100022111121112122111221121122212221122111211111211112212211121212112211111211111111111111111111", "positions_angstrom": [[1.883, 7.633, 11.784], [9.351, 0.424, 11.035], [9.256, 7.181, 12.519], [5.177, 0.056, 7.117], [10.236, 8.836, 7.502], [8.065, 0.122, 8.816], [3.47, 5.13, 9.681], [1.638, 10.049, 10.721], [5.902, 10.201, 13.013], [1.141, 4.42, 7.896], [4.697, 5.555, 5.936], [1.295, 6.175, 11.408], [7.359, 0.23, 13.555], [2.021, 5.082, 5.531], [1.091, 3.98, 6.33], [9.114, 7.411, 14.091], [4.916, 7.376, 13.713], [6.965, 6.523, 7.079], [8.882, 9.822, 9.929], [5.126, 5.308, 9.737], [10.002, 8.52, 11.868], [5.476, 10.496, 8.68], [8.233, 6.65, 9.492], [4.266, 1.364, 6.717], [8.49, 2.088, 7.087], [3.159, 6.142, 6.062], [2.283, 10.496, 5.746], [5.167, 0.781, 10.096], [0.664, 3.532, 16.009], [10.35, 5.962, 12.212], [6.134, 4.483, 10.723], [9.384, 10.019, 6.706], [2.674, 8.983, 6.26], [4.204, 9.258, 6.837], [2.622, 1.268, 6.73], [8.585, 3.684, 6.743], [8.774, 4.814, 7.923], [2.877, 6.382, 7.649], [2.028, 0.952, 9.935], [6.706, 0.15, 6.51], [2.934, 7.616, 5.378], [1.292, 8.655, 7.091], [0.816, 2.001, 10.388], [8.154, 0.487, 7.238], [1.854, 2.555, 6.151], [7.681, 8.866, 10.492], [1.068, 6.1, 9.81], [5.883, 8.529, 13.125], [6.106, 2.08, 9.937], [9.471, 7.399, 7.31], [3.372, 5.05, 13.08], [7.084, 4.106, 6.152], [8.598, 2.926, 10.43], [9.8, 2.004, 11.112], [4.701, 0.26, 13.934], [5.69, 6.857, 10.071], [10.009, 3.853, 5.897], [5.543, 4.683, 8.3], [1.234, 9.753, 13.376], [7.798, 6.784, 11.947], [7.201, 7.314, 10.523], [6.922, 2.721, 12.395], [1.112, 9.077, 11.916], [2.164, 1.002, 8.289], [6.977, 3.081, 10.848], [2.068, 5.464, 8.712], [9.912, 2.461, 12.681], [3.59, 1.226, 10.33], [4.314, 6.316, 12.608], [8.352, 6.4, 7.942], [6.032, 5.204, 6.826], [10.206, 9.215, 9.083], [9.471, 3.505, 22.793], [1.966, 10.365, 22.174], [10.017, 1.88, 20.854], [10.345, 5.289, 20.879], [5.569, 6.47, 14.901], [5.37, 4.198, 19.683], [3.408, 8.766, 22.623], [2.884, 8.504, 17.014], [7.522, 7.084, 21.949], [8.1, 9.206, 18.597], [10.05, 8.849, 24.438], [6.046, 3.946, 21.574], [1.996, 1.77, 24.099], [3.177, 1.729, 22.436], [6.122, 1.467, 17.2], [5.147, 5.943, 21.61], [7.776, 2.396, 14.1], [4.225, 3.547, 22.589], [8.783, 1.586, 22.589], [0.564, 10.616, 20.454], [10.693, 8.598, 20.01], [6.907, 4.922, 23.334], [6.033, 10.59, 21.492], [9.774, 0.021, 18.743], [9.862, 7.199, 22.552], [7.309, 7.912, 24.364], [6.033, 6.786, 23.413], [2.118, 10.432, 19.019], [9.976, 10.34, 22.298], [1.601, 3.721, 22.3], [2.077, 8.817, 24.253], [6.921, 2.076, 21.76], [6.948, 10.193, 17.426], [0.722, 7.092, 24.013], [1.82, 6.981, 22.314], [2.043, 1.841, 20.649], [6.107, 7.524, 20.398], [2.62, 5.336, 20.618], [1.989, 5.196, 24.322], [3.408, 1.723, 18.975], [3.602, 8.096, 14.418], [4.558, 2.774, 17.586], [1.0, 6.869, 20.516], [7.704, 2.326, 17.968], [8.816, 5.409, 22.554], [9.073, 1.436, 15.264], [0.783, 3.499, 20.372], [6.587, 4.997, 16.917], [3.792, 5.152, 18.982], [3.12, 5.342, 22.614], [0.608, 3.554, 23.994], [7.688, 9.44, 20.684], [8.479, 8.708, 22.959], [9.992, 1.589, 24.281], [3.734, 9.022, 18.844], [1.446, 6.456, 18.638], [9.299, 5.578, 17.301], [7.476, 10.502, 22.957], [2.798, 6.829, 15.826], [10.012, 5.38, 24.334], [2.255, 3.557, 18.795], [5.493, 8.557, 22.176], [4.554, 7.043, 19.004], [2.997, 8.427, 20.667], [4.038, 6.932, 23.674], [4.404, 0.19, 22.861], [4.588, 1.424, 20.548], [2.417, 5.504, 14.341], [0.638, 4.977, 17.376], [5.446, 9.406, 19.775], [10.181, 3.602, 18.661], [0.784, 10.439, 23.887], [2.133, 4.897, 11.973], [4.3, 0.298, 17.775], [7.78, 4.63, 20.907], [0.597, 8.666, 17.627], [7.851, 4.486, 18.656], [7.905, 6.325, 15.769], [0.899, 6.728, 16.12], [7.446, 7.305, 18.967], [2.914, 10.281, 15.12], [9.006, 8.501, 16.856], [0.175, 4.171, 13.941], [0.711, 10.412, 16.171], [5.606, 10.47, 11.423], [4.966, 4.199, 15.695], [8.532, 4.286, 14.505], [3.381, 5.331, 16.979], [4.162, 3.779, 13.571], [6.276, 2.319, 15.415], [9.504, 9.788, 14.585], [9.905, 1.765, 17.226]]}, "run_times": ["melt and quench of 2 cells with the learned potential PET-MAD, 64 runs (164 atoms): 1,841 to 7,386 s each on 4 vCPUs (AMD EPYC, Intel Xeon).", "r²SCAN relaxation in VASP, 128 runs (164 atoms): 1,684 to 7,032 s each on 16 vCPUs (AMD EPYC, Intel Xeon).", "HSE06 single point in VASP, 4 runs (164 atoms): 1,469 to 5,395 s each on 16 vCPUs (AMD EPYC, Intel Xeon)."]}